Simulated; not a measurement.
{"formula": "AlAmTeO6", "space_group": "P-31c", "property": "orbital make-up of the electronic states", "method": {"name": "r²SCAN, with Löwdin's projections of the states", "program": "our DFT code", "known_error": "In our tests on 61 crystals, our DFT code and VASP agreed within 0.05 eV on a centre and 1 point on a share nine times in ten, but another choice of orbitals often changes a share by 10 to 60% of itself, and typically moves a centre by 0.1 eV, or by 0.3 for an early metal's d and 0.7 for a metal's p."}, "notes": ["Our DFT code projects the states on free atoms' orbitals, made orthogonal by Löwdin's method, and our own script averages over energy, so counts and shares are approximate.", "A shell's centre is the mean energy of the middle 80% of its filled states, over all its element's atoms, and its marks are the means around their 10% and 90% points. Its count includes its share of the bonds, so a formally empty shell has one too.", "What a shell has below the lowest energy that is counted, as in the 2s bands of N, O and F, is left out, so its count can be short.", "Energies are from the valence-band top, and states are counted down to −12 eV, or −17 for Te 5s. A shell may have gaps between its marks, so its centre is a mean and needn't be a level. Weight in a distant band can pull a mark far out, and the centre too.", "In reality the 5f states of Am are much changed by spin–orbit coupling and by correlation, which are left out, so their figures are only a rough guide.", "The shares of the highest filled and the lowest empty state are means over any states that are degenerate with them. Those within 0.3 eV can differ, since a flatter band nearby can outweigh that state.", "The rest of the states lies in shells that aren't named, such as most elements' outer s, or in no orbital, as between the atoms. Most metals' empty p shells aren't projected on, so their neighbours' counts and shares take in part of that weight.", "The d shell of Am is wide enough to take in part of the neighbours' states, so its weight in the filled states can be too high.", "These states are calculated without spin–orbit coupling, which would split Te 5p.", "The remaining notes are on the crystal's structure and ground state.", "Nearly all the compounds of Am from which the hull is built are copies of like elements' compounds, so a missing competing phase is likelier than usual.", "A partly filled 5f shell has several states in r²SCAN, and a calculation can end in one that is up to 0.1 eV per atom above the lowest, with another gap and another ranking of the magnetic orders. In our tests against measurement, r²SCAN bound trivalent americium too weakly, by about 0.8 eV for each Am atom, and tetravalent by 0.4. So it can make americium divalent where it really isn't.", "The ground state's moments on americium are the spins alone, without the orbital moments that spin–orbit coupling brings. In trivalent americium, the usual kind, the orbital moment cancels the spin, so americium may really have no moment.", "r²SCAN puts the filled 5f levels of americium too high and the empty ones too low, so the real gap may be much wider than r²SCAN's, as it was by 1.5 to 2 eV in our tests of three dioxides.", "With spin–orbit coupling a gap in r²SCAN is usually too narrow, so it needn't be nearer the real one than the gap without.", "r²SCAN can choose the wrong magnetic order, or give one to a crystal that really has none."], "caution": "The crystal's structure or ground state is in some doubt; see the notes after the results.", "structure": {"cell": {"a": 5.05, "c": 10.214}, "sites": [["Al", "2c", "1/3", "2/3", 0.25], ["Am", "2b", 0, 0, 0], ["Te", "2d", "2/3", "1/3", 0.25], ["O", "12i", 0.0022, 0.3728, 0.1458]], "relaxed_in": "r²SCAN", "starting_structure": "a guess, made by putting other elements into another crystal's structure, with its cell estimated from like compounds, by learned potentials and a fit to DFT's volumes"}, "values": {"filled_shells": {"Al 3p": {"electrons_per_atom": 0.6, "centre_eV": -5.52, "lower_mark_eV": -7.4, "upper_mark_eV": -3.9}, "Am 6d": {"electrons_per_atom": 1.0, "centre_eV": -4.81, "lower_mark_eV": -7.3, "upper_mark_eV": -3.0}, "Am 5f": {"electrons_per_atom": 6.2, "centre_eV": -0.65, "lower_mark_eV": -2.2, "upper_mark_eV": -0.1}, "Te 5s": {"electrons_per_atom": 0.7, "centre_eV": -10.96, "lower_mark_eV": -11.2, "upper_mark_eV": -10.1}, "Te 5p": {"electrons_per_atom": 1.3, "centre_eV": -7.09, "lower_mark_eV": -7.6, "upper_mark_eV": -5.6}, "O 2p": {"electrons_per_atom": 5.0, "centre_eV": -4.24, "lower_mark_eV": -7.2, "upper_mark_eV": -2.6}}, "shares_within_0.3_eV_of_the_valence_band_top_percent": {"Am 5f": 88, "O 2p": 9, "the rest": 2}, "shares_within_0.3_eV_of_the_conduction_band_bottom_percent": {"Am 5f": 89, "O 2p": 8, "the rest": 2}, "shares_of_the_highest_filled_state_percent": {"Am 5f": 83, "O 2p": 15, "the rest": 2}, "shares_of_the_lowest_empty_state_percent": {"Am 5f": 92, "O 2p": 5, "the rest": 2}, "other_spins_edge_below_the_valence_band_top_eV": 2.24, "other_spins_edge_above_the_conduction_band_bottom_eV": 1.48, "top_and_bottom_have_opposite_spins": false}, "ground_state": {"method": "r²SCAN", "program": "our DFT code", "energy_above_hull_meV_per_atom": 0, "magnetic_order": "ferromagnetic", "kind_of_order_is_decided_in_this_method": false}, "notes_on_the_results": {"notes": ["The remaining notes are on the crystal's structure and ground state.", "The magnetic order is undecided, since the lowest states are too close to rank with confidence.", "A distortion to a lower symmetry strains the crystal by up to 0.8% and shifts atoms by up to 0.02 Å, which is averaged out in the structure that is given."]}, "run_times": {"this_property": ["Our DFT code, r²SCAN single point with density of states (18 atoms, 147 k-points, 1,014-point k-mesh for the density of states, spin-polarised): 54 s on 16 vCPUs (AMD EPYC)."]}}